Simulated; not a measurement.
{"formula": "Tl3BiSn2Te6", "space_group": "C2/m", "property": "orbital make-up of the electronic states", "method": {"name": "r²SCAN+rVV10, with Löwdin's projections of the states", "program": "our DFT code", "known_error": "In our tests on 61 crystals, our DFT code and VASP agreed within 0.05 eV on a centre and 1 point on a share nine times in ten, but another choice of orbitals often changes a share by 10 to 60% of itself, and typically moves a centre by 0.1 eV, or by 0.3 for an early metal's d and 0.7 for a metal's p."}, "notes": ["Our DFT code projects the states on free atoms' orbitals, made orthogonal by Löwdin's method, and our own script averages over energy, so counts and shares are approximate.", "A shell's centre is the mean energy of the middle 80% of its filled states, over all its element's atoms, and its marks are the means around their 10% and 90% points. Its count includes its share of the bonds, so a formally empty shell has one too.", "Energies are from the Fermi level, and states are counted down to −17 eV. A shell may have gaps between its marks, so its centre is a mean and needn't be a level. Weight in a distant band can pull a mark far out, and the centre too.", "Densities of states are of both spins, and are converged to about 5%, except beside narrow peaks and in dips. Those at the Fermi level are averaged over about 0.1 eV, so beside a steep edge they take in its tail.", "The rest of the states lies in shells that aren't named, such as most elements' outer s, or in no orbital, as between the atoms.", "These states are calculated without spin–orbit coupling, which would split Bi 6p, Sn 5p, Te 5p and Tl 6p."], "values": {"filled_shells": {"Tl 6s": {"electrons_per_atom": 1.8, "centre_eV": -5.05, "lower_mark_eV": -6.9, "upper_mark_eV": -1.0}, "Tl 6p": {"electrons_per_atom": 1.2, "centre_eV": null, "lower_mark_eV": null, "upper_mark_eV": -0.9}, "Bi 6s": {"electrons_per_atom": 2.0, "centre_eV": -10.9, "lower_mark_eV": -13.0, "upper_mark_eV": -4.7}, "Bi 6p": {"electrons_per_atom": 2.6, "centre_eV": null, "lower_mark_eV": null, "upper_mark_eV": -1.8}, "Sn 5s": {"electrons_per_atom": 1.7, "centre_eV": -6.45, "lower_mark_eV": -9.9, "upper_mark_eV": -0.9}, "Sn 5p": {"electrons_per_atom": 2.1, "centre_eV": null, "lower_mark_eV": null, "upper_mark_eV": -1.6}, "Te 5s": {"electrons_per_atom": 1.8, "centre_eV": -11.01, "lower_mark_eV": -12.2, "upper_mark_eV": -7.4}, "Te 5p": {"electrons_per_atom": 4.3, "centre_eV": -2.43, "lower_mark_eV": -5.7, "upper_mark_eV": -0.7}}, "states_at_the_fermi_level_per_eV_per_atom": 0.51, "mean_states_per_eV_per_atom_in_ranges_from_the_fermi_level": {"−1.5 to 0 eV": 0.6, "−0.3 to 0 eV": 0.49, "0 to 0.3 eV": 0.41, "0 to 1.5 eV": 0.16}, "shares_at_the_fermi_level_percent": {"Te 5p": 59, "Sn 5s": 18, "Tl 6p": 9, "Tl 6s": 7, "Sn 5p": 2, "Bi 6p": 2, "Te 5s": 1, "the rest": 2}, "states_at_the_fermi_level_per_eV_per_atom_of_its_element": {"Tl 6s": 0.14, "Tl 6p": 0.17, "Bi 6s": 0.017, "Bi 6p": 0.1, "Sn 5s": 0.53, "Sn 5p": 0.074, "Te 5s": 0.013, "Te 5p": 0.6}}, "structure": {"cell": {"a": 20.132, "b": 4.41, "c": 9.36, "beta": 107.56}, "sites": [["Tl", "2a", 0, 0, 0], ["Tl", "4i", 0.3357, 0, 0.6663], ["Bi", "2c", 0, 0, 0.5], ["Sn", "4i", 0.3305, 0, 0.1623], ["Te", "4i", 0.1644, 0, 0.6029], ["Te", "4i", 0.1711, 0, 0.0708], ["Te", "4i", 0.4912, 0, 0.2573]], "relaxed_in": "r²SCAN+rVV10", "starting_structure": "a calculated one from the Alexandria database"}, "ground_state": {"method": "r²SCAN+rVV10", "program": "our DFT code", "energy_above_hull_meV_per_atom": 22, "magnetic_order": "none"}, "notes_on_the_results": {"notes": ["Part of Tl 6p lies far down, among the s bands, which pull its lower mark down to −11.4 eV, and can pull its centre too, which comes out at −4.06 eV, so neither is given as a value.", "Part of Bi 6p lies far down, among the s bands, which pull its lower mark down to −8.9 eV, and can pull its centre too, which comes out at −3.65 eV, so neither is given as a value.", "Part of Sn 5p lies far down, among the s bands, which pull its lower mark down to −10.9 eV, and can pull its centre too, which comes out at −3.82 eV, so neither is given as a value.", "Within 1.5 eV of the Fermi level the density of states, per eV and atom and averaged over about 0.1 eV, is highest (0.88) at the lower end of that range. Within 1.5 eV of the Fermi level it is lowest (0.002) at +0.90 eV."]}, "run_times": {"this_property": ["Our DFT code, r²SCAN+rVV10 single point with density of states (12 atoms, 256 k-points, 1,800-point k-mesh for the density of states): 4.7 min on 16 vCPUs (Intel Xeon)."]}}